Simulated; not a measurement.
{"formula": "C7H9AuCl2N", "space_group": "C2/m", "property": "relaxed structure and formation energy", "method": {"name": "r²SCAN+rVV10", "program": "dft", "known_error": "On molecular and organic crystals with hydrogen in our tests, none with a Hubbard U, it put 14 formation energies 0.1 eV per atom below their measured enthalpies, and made volumes 5% too small, on average. Its competing phases and elements may have used any of our builds. Put on one zero, their energies agreed within 0.13 meV per atom in nine of ten, but about one magnetic run in fifty ended in another state."}, "notes": ["The values with spin–orbit coupling rest on a further run, with no atom moved. All the others leave it out.", "The hull is built from a list of measured and predicted phases of these elements, in the same method. Most of those were relaxed by a learned potential and then loosely by DFT, which in a few left the potential's cell as it was.", "In our tests the cohesive energies of 22 transition metals missed by 0.4 eV per atom on average, and a compound carries its elements' errors in proportion.", "The formation energy leaves out zero-point energy, which matters with so much hydrogen.", "The cohesive energy is relative to free atoms, and not to free molecules.", "An organic compound can lie far above the hull and still keep, since its bonds change only over high barriers.", "The groups are judged by their atoms' distances, and leave out bonds to metals.", "A label such as H1 counts that element's sites, in the structure's order.", "The formation energy is relative to N₂ molecules, H₂ molecules, fcc Au, graphite and Cl₂ molecules.", "Our list of phases has no other structure of this formula, so none was compared."], "caution": "Some of these results are doubtful; see the notes after them.", "structure": {"cell": {"a": 17.562, "b": 6.556, "c": 8.025, "beta": 109.47}, "sites": [["N", "4i", 0.1191, 0, 0.1623], ["H", "4i", 0.0136, 0, 0.3223], ["H", "4i", 0.0945, 0, 0.8279], ["H", "4i", 0.2305, 0, 0.5921], ["H", "4i", 0.3059, 0, 0.1363], ["H", "4i", 0.3425, 0, 0.4667], ["H", "8j", 0.0785, 0.1352, 0.5047], ["H", "8j", 0.1852, 0.1346, 0.8549], ["Au", "2a", 0, 0, 0], ["Au", "2b", 0, 0.5, 0], ["C", "4i", 0.0733, 0, 0.4218], ["C", "4i", 0.138, 0, 0.3405], ["C", "4i", 0.1593, 0, 0.8961], ["C", "4i", 0.1792, 0, 0.0915], ["C", "4i", 0.2179, 0, 0.4507], ["C", "4i", 0.2598, 0, 0.1986], ["C", "4i", 0.2799, 0, 0.3805], ["Cl", "4i", 0.362, 0, 0.8648], ["Cl", "4i", 0.4826, 0, 0.2731]], "relaxed_in": "r²SCAN+rVV10", "before_relaxation": {"source": "a measured one from the Crystallography Open Database", "space_group": "C2/m", "cell": {"a": 17.773, "b": 6.84, "c": 8.373, "beta": 110.93}, "sites": [["N", "4i", 0.118, 0, 0.1531], ["H", "4i", 0.0238, 0, 0.3084], ["H", "4i", 0.0919, 0, 0.8473], ["H", "4i", 0.2353, 0, 0.55], ["H", "4i", 0.2965, 0, 0.1361], ["H", "4i", 0.3315, 0, 0.4288], ["H", "8j", 0.0803, 0.1146, 0.4684], ["H", "8j", 0.1702, 0.114, 0.8574], ["Au", "2a", 0, 0, 0], ["Au", "2b", 0, 0.5, 0], ["C", "4i", 0.0754, 0, 0.3993], ["C", "4i", 0.1398, 0, 0.3262], ["C", "4i", 0.1497, 0, 0.8949], ["C", "4i", 0.1763, 0, 0.0816], ["C", "4i", 0.2206, 0, 0.4317], ["C", "4i", 0.2568, 0, 0.184], ["C", "4i", 0.2774, 0, 0.359], ["Cl", "4i", 0.364, 0, 0.8584], ["Cl", "4i", 0.4804, 0, 0.2555]]}}, "values": {"formation_energy_eV_per_atom": -0.166, "energy_above_hull_meV_per_atom": 175, "cohesive_energy_eV_per_atom": 4.48, "band_gap_eV": 1.45, "gap_is_direct": false, "least_direct_gap_eV": 1.51, "density_g_per_cm3": 2.86, "volume_Å3_per_atom": 10.89, "magnetic_order": "none", "formation_energy_with_spin_orbit_eV_per_atom": -0.166, "band_gap_with_spin_orbit_eV": 1.36, "least_direct_gap_with_spin_orbit_eV": 1.42, "covalent_groups_of_non_metals_per_formula_unit": {"C7H9N": 1}, "dimensions_of_bonding": 0, "is_polar": false, "nearest_neighbours_Å": {"H–C": 1.08, "N–C": 1.35, "N–Au": 2.06, "Au–Cl": 2.3}, "neighbours": {"N": "2 C at 1.35 and 1.36 Å (119° apart) and 1 Au at 2.06 Å", "H1, H2, H3, H4, H5, H6 and H7": "1 C at 1.08 to 1.09 Å", "Au1": "2 N at 2.06 Å (180° apart)", "Au2": "4 Cl (2 at 2.30 and 2 at 2.31 Å) [AuCl₄ square]", "C1 and C3": "3 H at 1.09 Å and 1 C at 1.49 Å", "C2 and C4": "1 N at 1.35 to 1.36 Å and 2 C at 1.39 to 1.49 Å", "C5, C6 and C7": "1 H at 1.08 to 1.09 Å and 2 C at 1.38 to 1.39 Å (C–C–C 118 to 120°)", "Cl1 and Cl2": "1 Au at 2.30 to 2.31 Å"}, "shortest_distances_of_other_pairs_Å": {"Au–Au": 3.28}, "lowest_mixture_of_other_formulas": [{"formula": "C", "share_of_atoms": 0.3}, {"formula": "CH4", "space_group": "I-43m", "share_of_atoms": 0.25, "formation_energy_eV_per_atom": -0.258, "structure_is_from": "the Materials Project"}, {"formula": "NH4(HCl)3Cl", "space_group": "R3c", "share_of_atoms": 0.2, "formation_energy_eV_per_atom": -0.674, "structure_is_by_analogy": true}, {"formula": "NH4Cl", "space_group": "P-43m", "share_of_atoms": 0.2, "formation_energy_eV_per_atom": -0.706, "structure_is_from": "the Materials Project"}, {"formula": "Au", "share_of_atoms": 0.05}], "energy_above_that_mixture_meV_per_atom": 175}, "measured": ["Measured at 298 K: a = 17.773 Å, b = 6.840 Å, c = 8.373 Å and β = 110.93° (Ahmadi et al., Acta Crystallographica E, 2008; COD 2219622). The relaxed volume is 8.4% smaller. In the measured cell, the relaxed fractional coordinates put every atom but H within 0.21 Å of its measured place, and every H within 0.40 Å. A measured place of H is often rough, above all where it was found with X-rays, which hardly see H and put it too near the atom that it is bonded to.", "Measured: volume 11.88 Å³/atom (298 K, diffraction)."], "notes_on_the_results": {"notes": ["DFT reaches this structure both by itself and after a learned potential has taken the relaxation's first steps. No distortion of lower symmetry was looked for, except any that an order of spins or orbitals brings, so the crystal may be unstable against one.", "Its volume ends 8% smaller than in the measured structure from which it began. The calculation leaves out thermal and zero-point expansion.", "The strongest bonds, judged by their lengths, form separate AuC₁₄N₂H₁₈ and AuCl₄ groups, and the shortest contact between those is H–H at 2.40 Å. That joins two of one kind of part, and not parts of different kinds. Between atoms other than H it is C–C at 3.22 Å.", "No moments survive from a start with parallel spins.", "The band gap is indirect, from the zone-boundary point k = (1, 0, −0.5) to the zone-boundary point k = (0.5, 0.5, 0). The least direct gap lies at Γ. Here k is in the reciprocal axes of the conventional cell.", "In our tests on crystals of molecules, so narrow a gap in r²SCAN+rVV10 was typically 25 to 40% narrower than HSE06's."]}, "run_times": {"relaxation_and_ground_state": ["The learned potential PET-MAD, first guess at the structure, which DFT may not use (40 atoms): 35 s on 4 vCPUs (AMD EPYC).", "r²SCAN+rVV10 single point, 2 runs (40 atoms, 24 k-points, spin-polarised): 12 s each on 16 vCPUs (AMD EPYC).", "r²SCAN+rVV10 single point (40 atoms, 15 k-points): 11 s on 4 vCPUs (AMD EPYC).", "r²SCAN+rVV10 relaxation, 4 runs (40 atoms): from 11 s (15 k-points, 6 steps) to 19 s (24 k-points, 10 steps) on 16 vCPUs (AMD EPYC), summing to 56 s.", "r²SCAN+rVV10 single point with band energies, 2 runs (40 atoms, 30 k-points): 13 s (bands at 59 k-points) and 17 s (bands at 74 k-points) on 16 vCPUs (AMD EPYC).", "r²SCAN+rVV10+SOC single point with band energies (40 atoms, 15 k-points, bands at 12 k-points): 15 s on 16 vCPUs (AMD EPYC).", "Together these used 36 vCPU-minutes."]}}